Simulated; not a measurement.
{"formula": "Sr3S2Cl2", "space_group": "C2/m", "property": "effective masses", "method": {"name": "r²SCAN+rVV10 without spin–orbit coupling or phonons, as the bare bands' conductivity masses, averaged over each edge's carriers at 300 K", "program": "The DFT code and BoltzTraP2 26.3.1", "known_error": "In our tests against HSE06 with spin–orbit coupling, r²SCAN's mean masses were 8% off for the electrons of 12 semiconductors and 13% off for the holes of nine, which were mostly too light."}, "notes": ["A carrier's mass is the harmonic mean over directions.", "The distance to the next band is the least at one k-point, among the states within 0.1 eV of the edge.", "Values are capped at 50 mₑ. A heavier mass is only rough, and the interpolation's noise can make it far too light.", "Coordinates of k are in the reciprocal axes of the conventional cell.", "The remaining notes are on the crystal's structure and ground state.", "The gap in r²SCAN+rVV10 is typically 20 to 30% too narrow, by our tests."], "structure": {"cell": {"a": 14.204, "b": 4.227, "c": 7.575, "beta": 104.52}, "sites": [["Sr", "2a", 0, 0, 0], ["Sr", "4i", 0.226, 0, 0.7555], ["S", "4i", 0.3768, 0, 0.1038], ["Cl", "4i", 0.1507, 0, 0.3544]], "relaxed_in": "r²SCAN+rVV10", "starting_structure": "a calculated one from the Alexandria database"}, "values": {"electron_mass_mₑ": 0.64, "electron_masses_by_direction_mₑ": {"along b": 0.37, "at 9° from a": 0.58, "at 9° from the normal to the ab plane": 3.8}, "electron_density_of_states_mass_mₑ": 0.91, "effective_density_of_conduction_states_at_300_K_per_cm3": 2.2e+19, "conduction_bottom_at": "zone-boundary point k = (1, 0, 0)", "distance_to_the_next_conduction_band_eV": 1.21, "hole_mass_mₑ": 2.3, "hole_masses_by_direction_mₑ": {"along b": 1.4, "along a": 1.7, "normal to the ab plane": "over 50"}, "hole_density_of_states_mass_mₑ": 4.3, "effective_density_of_valence_states_at_300_K_per_cm3": 2.3e+20, "valence_top_at": "zone-boundary point k = (0, 0, 0.5)", "distance_to_the_next_valence_band_eV": 0.0}, "ground_state": {"method": "r²SCAN+rVV10", "program": "dft", "energy_above_hull_meV_per_atom": 94, "magnetic_order": "none"}, "notes_on_the_results": {"notes": ["Holes, whose edge lies at the zone-boundary point k = (0, 0, 0.5): 1.40 mₑ along b, 1.68 along a and 150 normal to the ab plane, with a harmonic mean of 2.28. Their density-of-states mass, with all bands and valleys, is 4.34 mₑ. At the edge's own wavevector, the next band lies 0.04 eV lower. Among the states within 0.1 eV of the edge, that vertical distance falls to zero."]}, "run_times": {"this_property": ["r²SCAN+rVV10 single point with band energies, 2 runs (7 atoms, 48 k-points): 8 s (bands at 10 k-points) and 10 s (bands at 69 k-points) on 4 vCPUs (Intel Xeon).", "r²SCAN+rVV10 single point with band energies, 4 runs (7 atoms, 48 k-points): from 6 s (bands at 288 k-points) to 10 s (bands at 320 k-points) on 16 vCPUs (Intel Xeon), summing to 32 s.", "BoltzTraP2, band interpolation and Boltzmann transport (7 atoms, 5 bands, 580 irreducible k-points): 27 s on 4 vCPUs (AMD EPYC).", "Together these used 12 vCPU-minutes."]}}